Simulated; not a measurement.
{"formula": "YPd3Si2", "space_group": "C2/m", "property": "relaxed structure and formation energy", "method": {"name": "r²SCAN", "program": "dft", "known_error": "On alloys and other crystals with few anions or none in our tests, it missed measured formation enthalpies by 0.05 eV per atom and volumes by 1.5% on average. Its competing phases and elements may have used any of our builds. Put on one zero, their energies agreed within 0.13 meV per atom in nine of ten, but about one magnetic run in fifty ended in another state."}, "notes": ["A learned potential took the relaxation's first steps, and DFT finished it. No distortion of lower symmetry was looked for, except any that an order of spins or orbitals brings, so the crystal may be unstable against one.", "The hull is built from a list of measured and predicted phases of these elements, in the same method. Most of those were relaxed by a learned potential and then loosely by DFT, which in a few left the potential's cell as it was.", "In our tests the cohesive energies of 22 transition metals missed by 0.4 eV per atom on average, and a compound carries its elements' errors in proportion.", "The states at the Fermi level are averaged over about 0.1 eV.", "A label such as Y1 counts that element's sites, in the structure's order.", "The formation energy is relative to hcp Y (ferromagnetic in r²SCAN, unlike the real metal; the moments lower that metal by about 40 meV per Y atom), fcc Pd (ferromagnetic in r²SCAN, unlike the real metal; the moments lower that metal by about 10 meV per Pd atom) and diamond Si.", "Our list of phases has no other structure of this formula, so none was compared."], "values": {"formation_energy_eV_per_atom": -0.917, "energy_above_hull_meV_per_atom": 10, "cohesive_energy_eV_per_atom": 5.21, "band_gap_eV": 0.0, "states_at_fermi_level_per_eV_per_atom": 0.43, "unenhanced_sommerfeld_coefficient_mJ_per_K2_per_mol_of_atoms": 1.02, "density_g_per_cm3": 7.73, "volume_Å3_per_atom": 16.63, "magnetic_order": "none", "dimensions_of_bonding": 3, "is_polar": false, "nearest_neighbours_Å": {"Pd–Si": 2.35, "Y–Si": 3.04, "Y–Pd": 3.05}, "neighbours": {"Y1": "6 Pd (4 at 3.05 and 2 at 3.10 Å) and 6 Si (2 at 3.08 and 4 at 3.14 Å)", "Y2": "6 Si (2 at 3.04, 2 at 3.06 and 2 at 3.15 Å) and 10 Pd at 3.08 to 3.47 Å", "Pd1": "4 Si (2 at 2.42 and 2 at 2.61 Å), 4 Pd at 2.81 Å and 4 Y at 3.27 Å", "Pd2 and Pd3": "4 Si at 2.35 to 2.57 Å, 5 Pd at 2.78 to 2.92 Å and 3 Y at 3.08 to 3.47 Å", "Pd4": "4 Si (1 at 2.41, 1 at 2.43 and 2 at 2.55 Å), 3 Pd (1 at 2.75 and 2 at 2.95 Å) and 2 Y at 3.22 Å", "Pd5": "4 Si (1 at 2.40, 2 at 2.53 and 1 at 2.68 Å), 5 Pd (1 at 2.75, 2 at 2.85 and 2 at 2.92 Å) and 3 Y (2 at 3.05 and 1 at 3.42 Å)", "Si1": "6 Pd at 2.41 to 2.55 Å and 3 Y (1 at 3.08 and 2 at 3.15 Å)", "Si2": "7 Pd at 2.35 to 2.57 Å, 1 Si at 2.97 Å and 2 Y at 3.06 Å", "Si3": "5 Pd at 2.41 to 2.68 Å, 1 Si at 2.97 Å and 4 Y (2 at 3.04 and 2 at 3.14 Å)"}, "shortest_distances_of_other_pairs_Å": {"Y–Y": 3.97}, "lowest_mixture_of_other_formulas": [{"formula": "YPd2Si2", "space_group": "I4/mmm", "share_of_atoms": 0.655, "formation_energy_eV_per_atom": -0.976, "structure_is_from": "the Materials Project"}, {"formula": "Y3Pd20Si6", "space_group": "Fm-3m", "share_of_atoms": 0.345, "formation_energy_eV_per_atom": -0.834, "structure_is_by_analogy": true}], "energy_above_that_mixture_meV_per_atom": 10}, "structure": {"cell": {"a": 16.187, "b": 3.967, "c": 9.836, "beta": 108.56}, "sites": [["Y", "2a", 0, 0, 0], ["Y", "4i", 0.1532, 0, 0.6927], ["Pd", "2d", 0, 0.5, 0.5], ["Pd", "4i", 0.0409, 0, 0.3299], ["Pd", "4i", 0.2208, 0, 0.3917], ["Pd", "4i", 0.3213, 0, 0.0394], ["Pd", "4i", 0.3759, 0, 0.8018], ["Si", "4i", 0.2, 0, 0.132], ["Si", "4i", 0.3636, 0, 0.5518], ["Si", "4i", 0.4636, 0, 0.2214]], "relaxed_in": "r²SCAN", "before_relaxation": {"source": "a calculated one from the Alexandria database", "space_group": "C2/m", "cell": {"a": 16.324, "b": 3.988, "c": 9.887, "beta": 108.57}, "sites": [["Y", "2a", 0, 0, 0], ["Y", "4i", 0.1534, 0, 0.6931], ["Pd", "2d", 0, 0.5, 0.5], ["Pd", "4i", 0.0407, 0, 0.3293], ["Pd", "4i", 0.2208, 0, 0.3918], ["Pd", "4i", 0.3211, 0, 0.0395], ["Pd", "4i", 0.3764, 0, 0.8018], ["Si", "4i", 0.1994, 0, 0.1314], ["Si", "4i", 0.3638, 0, 0.5508], ["Si", "4i", 0.4628, 0, 0.2205]]}}, "notes_on_the_results": {"notes": ["The relaxed crystal is itself among the listed phases, one from Alexandria.", "No lower state came from starting with parallel or opposed spins."]}, "run_times": {"relaxation_and_ground_state": ["The learned potential PET-MAD, first guess at the structure, which DFT may not use (18 atoms): 11 s on 4 vCPUs (Intel Xeon).", "r²SCAN single point, 12 runs: from 19 s to 3.3 min (both of those: 18 atoms, 108 k-points, spin-polarised, light settings) on 4 vCPUs, summing to 14 min.", "r²SCAN relaxation (18 atoms, 144 k-points, 5 steps): 59 s on 4 vCPUs (Intel Xeon 6975P-C).", "r²SCAN relaxation (18 atoms, 375 k-points, 4 steps): 39 s on 16 vCPUs (AMD EPYC).", "r²SCAN single point with band energies (18 atoms, 180 k-points, bands at 214 k-points): 3 s on one H100 GPU.", "Together these used 71 vCPU-minutes and 3 s of an H100."]}}